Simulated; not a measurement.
{"formula": "Pr2Fe2O3Se2", "space_group": "I4/mmm", "property": "altermagnetism and spin splitting", "method": {"name": "r²SCAN", "program": "our DFT code", "known_error": "Its classing of a given order agreed with a second analysis for all 137 antiferromagnets in our tests, so it is as sure as the calculated order and structure."}, "notes": ["In the calculated order, spins are opposed in half of the Fe–Fe pairs at 2.86 Å and in half at 4.04 Å. The real crystal's pattern can be another.", "The class leaves out the moments of the 4f electrons that are held in the core, and so holds only while those have no order of their own.", "The remaining notes are on the crystal's structure and ground state.", "Pr is calculated as trivalent, with its 4f electrons held in the core, so their moment and levels are left out. Its PAW file is pslibrary's, regenerated with an added f projector that was set by agreement with VASP.", "Pr's filled 4f level can really lie above the anions' bands, and narrow the gap greatly.", "r²SCAN can choose the wrong magnetic order, or give one to a crystal that really has none.", "r²SCAN puts the magnetic metals Cr, Fe and Co too low in energy beside many of their compounds, so this crystal's energy above the hull may be too high."], "caution": "The crystal's structure or ground state is in some doubt; see the notes after the results.", "values": {"is_altermagnet_without_4f_moments": false, "largest_spin_moment_within_a_sphere_without_4f_moments_μB": 3.2, "best_other_order_less_best_altermagnet_meV_per_magnetic_atom": -39}, "structure": {"cell": {"a": 4.044, "c": 18.796}, "sites": [["Pr", "4e", 0, 0, 0.1853], ["Fe", "4c", 0, 0.5, 0], ["O", "2a", 0, 0, 0], ["O", "4d", 0, 0.5, 0.25], ["Se", "4e", 0, 0, 0.404]], "relaxed_in": "r²SCAN", "starting_structure": "a calculated one from the Materials Project"}, "ground_state": {"method": "r²SCAN", "program": "our DFT code", "energy_above_hull_meV_per_atom": 43, "magnetic_order_without_4f_moments": "antiferromagnetic"}, "notes_on_the_results": {"notes": ["It isn't an altermagnet, since a translation takes one spin's atoms to the other's, which makes the two spins' bands the same at every k-point. Of the orders that were searched, the best altermagnet lies 39 meV per Fe higher. That compares the best order of each sort on the structure and k-points of the search's rougher runs, and so leaves out what each gains by relaxing.", "The remaining notes are on the crystal's structure and ground state.", "Without a U, the gap in r²SCAN of a compound with moments on an open d shell can be several times too narrow."]}}